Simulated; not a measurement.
{"formula": "AgPb2NpS5", "space_group": "Cmc2_1", "property": "relaxed structure and formation energy", "method": {"name": "r²SCAN+rVV10", "program": "dft", "known_error": "On compounds of Pa to Cm in our tests, with or without rVV10, it missed over 50 measured formation enthalpies by 0.07 to 0.08 eV per atom and 147 volumes by 2.2% on average."}, "notes": ["A learned potential took the relaxation's first steps, and DFT finished it. No distortion of lower symmetry was looked for, except any that an order of spins or orbitals brings, so the crystal may be unstable against one.", "The values with spin–orbit coupling rest on a further run, with no atom moved and the spins started along c. All the others leave it out. With Pa to Cm we haven't tested the coupling's effect on the formation energy against measurement, and it can differ much between functionals and between programs.", "The hull is built from a list of measured and predicted phases of these elements, in the same method. Most of those were relaxed by a learned potential and then loosely by DFT, which in a few left the potential's cell as it was.", "In our tests the cohesive energies of 22 transition metals missed by 0.4 eV per atom on average, and a compound carries its elements' errors in proportion.", "In our tests the cohesive energies of Th to Cm missed by up to 1 eV per atom.", "Without spin–orbit coupling, which lowers free atoms of Tl, Pb, Bi and Po, the cohesive energy is too high.", "A label such as Pb1 counts that element's sites, in the structure's order.", "The formation energy is relative to fcc Ag, fcc Pb, α-Np and orthorhombic S₈.", "Our list of phases has no other structure of this formula, so none was compared.", "A partly filled 5f shell has several states in r²SCAN, and a calculation can end in one that is up to 0.1 eV per atom above the lowest, with another gap and another ranking of the magnetic orders.", "The moments on neptunium are the spins alone, without the orbital moment, which opposes the spin and is usually as large or larger. The real moments on neptunium, and their order, may be quite different, or they may vanish.", "Neptunium has no stable isotope, so this crystal is radioactive.", "r²SCAN+rVV10 can choose the wrong magnetic order, or give one to a crystal that really has none."], "caution": "Some of these results are doubtful; see the notes after them.", "structure": {"cell": {"a": 4.014, "b": 17.003, "c": 12.759}, "sites": [["Ag", "4a", 0, 0.0649, 0], ["Pb", "4a", 0, 0.3871, 0.1466], ["Pb", "4a", 0, 0.4019, 0.7842], ["Np", "4a", 0, 0.2854, 0.4201], ["S", "4a", 0, -0.001, 0.1713], ["S", "4a", 0, 0.1336, 0.441], ["S", "4a", 0, 0.2094, 0.0556], ["S", "4a", 0, 0.2275, 0.7815], ["S", "4a", 0, 0.4328, 0.3814]], "relaxed_in": "r²SCAN+rVV10", "before_relaxation": {"source": "a calculated one from the Alexandria database", "space_group": "Cmc2_1", "cell": {"a": 4.029, "b": 17.357, "c": 13.094}, "sites": [["Ag", "4a", 0, 0.0719, 0], ["Pb", "4a", 0, 0.3917, 0.1523], ["Pb", "4a", 0, 0.4058, 0.7953], ["Np", "4a", 0, 0.2801, 0.4153], ["S", "4a", 0, 0.0023, 0.1661], ["S", "4a", 0, 0.1314, 0.4427], ["S", "4a", 0, 0.2154, 0.0445], ["S", "4a", 0, 0.2354, 0.7822], ["S", "4a", 0, 0.4263, 0.379]]}}, "values": {"formation_energy_eV_per_atom": -0.871, "energy_above_hull_meV_per_atom": 70, "cohesive_energy_eV_per_atom": 4.17, "band_gap_eV": 0.51, "gap_is_direct": false, "least_direct_gap_eV": 0.65, "density_g_per_cm3": 7.01, "volume_Å3_per_atom": 24.19, "magnetic_order": "ferromagnetic", "kind_of_order_is_decided_in_this_method": false, "net_moment_μB_per_formula_unit": 2.0, "formation_energy_with_spin_orbit_eV_per_atom": -0.822, "band_gap_with_spin_orbit_eV": 0.43, "dimensions_of_bonding": 3, "is_polar": true, "nearest_neighbours_Å": {"Ag–S": 2.46, "Np–S": 2.55, "Pb–S": 2.78}, "neighbours": {"Ag": "4 S (1 at 2.46, 2 at 2.51 and 1 at 2.56 Å) and 2 Np at 3.40 Å [AgS₄, with angles of 99, 101, 106 and 123°]", "Pb1": "8 S at 2.78 to 3.32 Å", "Pb2": "6 S at 2.90 to 3.07 Å", "Np": "6 S at 2.55 to 2.68 Å and 2 Ag at 3.40 Å [NpS₆ octahedron, angles 82 to 98°]", "S1": "1 Ag at 2.46 Å and 4 Pb (2 at 2.78 and 2 at 2.99 Å)", "S2": "1 Np at 2.60 Å and 4 Pb (2 at 2.90 and 2 at 3.32 Å)", "S3": "1 Ag at 2.56 Å, 2 Np at 2.65 Å and 1 Pb at 3.24 Å", "S4": "2 Np at 2.68 Å (97° apart) and 3 Pb (1 at 2.97 and 2 at 3.28 Å)", "S5": "2 Ag at 2.51 Å, 1 Np at 2.55 Å and 2 Pb at 3.07 and 3.10 Å"}, "shortest_distances_of_other_pairs_Å": {"Pb–Np": 3.9, "Pb–Pb": 3.99}, "lowest_mixture_of_other_formulas": [{"formula": "PbS", "space_group": "Fm-3m", "share_of_atoms": 0.444, "formation_energy_eV_per_atom": -0.671, "structure_is_from": "the Materials Project"}, {"formula": "NpS3", "space_group": "P2_1/m", "share_of_atoms": 0.278, "formation_energy_eV_per_atom": -1.421, "structure_is_by_analogy": true}, {"formula": "Ag2S", "space_group": "P2_1/c", "share_of_atoms": 0.167, "formation_energy_eV_per_atom": -0.107, "structure_is_from": "the Materials Project"}, {"formula": "Np3S5", "space_group": "Pnma", "share_of_atoms": 0.111, "formation_energy_eV_per_atom": -2.07, "structure_is_from": "the Materials Project"}], "energy_above_that_mixture_meV_per_atom": 70}, "notes_on_the_results": {"notes": ["Through its 4 S, Ag shares edges with 2 Np, and corners with 2 Ag (Ag–S–Ag 106°) and 9 Pb. Through its 8 S, Pb1 shares faces with 3 Pb and 1 Np, edges with 1 Pb and 2 Np, and corners with 5 Ag, 6 Pb and 2 Np. Through its 6 S, Pb2 shares a face with 1 Pb, edges with 3 Pb and 2 Np, and corners with 4 Ag, 6 Pb (Pb–S–Pb 127 to 160°) and 1 Np. Through its 6 S, Np shares a face with 1 Pb, edges with 2 Ag, 4 Pb and 2 Np, and corners with 3 Pb.", "The magnetic order is undecided, since the lowest states are too close to rank with confidence.", "The gap depends on the order: in r²SCAN+rVV10 and on the same k-points, another state, with opposed spins and no net moment, has a gap that is 0.07 eV wider.", "The band gap runs from the top of the valence bands at the zone-boundary point k = (0, 1, 0) in the minority spin to the bottom of the conduction bands at the zone-boundary point k = (0.5, 0.5, 0) in the other. The least direct gap within one spin lies at the zone-boundary point k = (0.5, 0.5, 0). r²SCAN puts the filled 5f levels of neptunium too high and the empty ones too low, so the real gap may be much wider than r²SCAN's. Here k is in the reciprocal axes of the conventional cell.", "Spin–orbit coupling changes the gap by at most a third, and on average narrows the direct gaps by under a third of the least one, so the bands are taken not to be inverted by it."]}, "run_times": {"relaxation_and_ground_state": ["The learned potential PET-OMat, first guess at the structure, which DFT may not use (18 atoms): 8 s on 4 vCPUs (AMD EPYC).", "r²SCAN+rVV10 single point (18 atoms, 24 k-points, spin-polarised): 7.3 min on 4 vCPUs (Intel Xeon).", "r²SCAN+rVV10 single point, 13 runs: from 19 s (18 atoms, 81 k-points, light settings) to 20 min (72 atoms, 24 k-points, spin-polarised, light settings) on 16 vCPUs, summing to 54 min.", "r²SCAN+rVV10 relaxation, 3 runs (18 atoms, spin-polarised): from 5.5 min (120 k-points, 2 steps) to 22 min (81 k-points, 14 steps) on 16 vCPUs (Intel Xeon), summing to 36 min.", "r²SCAN+rVV10 single point with band energies, 4 runs (18 atoms, spin-polarised): from 2.4 min (24 k-points, bands at 16 k-points) to 5.2 min (120 k-points, bands at 9 k-points) on 16 vCPUs (Intel Xeon), summing to 15 min.", "r²SCAN+rVV10+SOC single point with band energies, 2 runs (18 atoms, 24 k-points): 6.5 min (bands at 16 k-points) and 40 min (with a search for the band edges over many further k-points) on 16 vCPUs (Intel Xeon).", "Together these used 41 vCPU-hours."]}}